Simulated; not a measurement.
{"formula": "SrAg2InGe", "space_group": "Imm2", "property": "surface energy and work function", "of": {"face": "(0 0 1)", "terminations": ["half a plane of Ag, with Sr at 1.35 Å beneath it as cut", "half a plane of Ag, with In at 1.63 Å beneath it as cut"]}, "method": {"name": "r²SCAN on a slab", "program": "dft", "known_error": "In our r²SCAN tests, work functions were 0.2 eV too low on average and up to 0.7 (37 faces of 16 crystals), and five elements' mean surface energies within 21% of measurement; compounds' are untested."}, "notes": ["The surface stress is rough: in our test on one face of a metal, it went from 0.8 to 1.9 N/m with the mesh and the thickness.", "The cut leaves half of one plane on each side, and a face that ends in a whole plane can have very different values.", "The slab's two sides differ, so its energy and stress are their means, and any pair of numbers is in the order of the terminations.", "The slab is bare and stoichiometric. A learned potential (PET-OMat) chose its cut and starting positions, from which r²SCAN relaxed it, with its middle held. A reconstruction may have been missed, and no other thickness was tried."], "values": {"mean_surface_energy_J_per_m2": 0.87, "work_function_eV": [3.34, 4.17], "mean_tensile_surface_stress_averaged_over_directions_N_per_m": 0.4, "outer_atoms_move_out_from_slab_middle_A": [{"Ag": 0.01}, {"Ag": -0.31}]}, "structure": {"cell": {"a": 4.342, "b": 4.557, "c": 11.819}, "sites": [["Sr", "2a", 0, 0, 0], ["Ag", "2a", 0, 0, 0.3858], ["Ag", "2b", 0, 0.5, 0.7259], ["In", "2b", 0, 0.5, 0.2476], ["Ge", "2a", 0, 0, 0.6033]], "relaxed_in": "r²SCAN", "starting_structure": "a calculated one from the Alexandria database", "slab": {"atoms": 30, "thickness_A": 17.7, "surface_cell": {"a": 4.34, "b": 9.11, "gamma": 90.0}}}, "ground_state": {"method": "r²SCAN", "program": "dft", "energy_above_hull_meV_per_atom": 21, "magnetic_order": "none"}, "notes_on_the_results": {"notes": ["The cut breaks 10.1 Sr–Ag (3.42 Å), 10.1 Sr–In (3.69 Å), 5.1 Ag–Ag (2.88 Å), 5.1 Ag–In (2.80 Å) and 2.5 Ag–Ge (2.57 Å) bonds per nm², besides 10.1 Sr–Ag (3.96 Å) contacts, for the two new faces together.", "Another cut of this face gives 0.8 J/m², as the mean of its two sides."]}, "run_times": {"this_property": ["The learned potential PET-OMat, first guess at the structure, which DFT may not use (5 atoms): 9 s on 4 vCPUs (Intel Xeon).", "The learned potential PET-OMat, screening and relaxations of candidate slabs, 3 runs (at most 112 atoms): from 27 s (1 face) to 2.8 min (12 faces) on 16 vCPUs, summing to 3.8 min.", "r²SCAN relaxation in a fixed cell, 6 runs (cell with vacuum): from 41 s (15 atoms, 72 k-points, 4 steps) to 3.6 min (50 atoms, 16 k-points, 6 steps) on 16 vCPUs (Intel Xeon), summing to 12 min.", "r²SCAN single point, 10 runs: from 14 s (5 atoms, 2,704 k-points) to 6.7 min (40 atoms, 63 k-points, cell with vacuum) on 16 vCPUs, summing to 18 min.", "r²SCAN single point, 2 runs (5 atoms): 2.1 min (1,656 k-points) and 2.2 min (1,716 k-points) on 4 vCPUs (Intel Xeon).", "Together these used 9.3 vCPU-hours.", "These runs were for 6 cuts of its faces together."]}}